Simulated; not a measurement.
{"formula": "MgZn3Te4", "space_group": "I-42m", "property": "surface energy and band edges", "of": {"face": "(0 0 1)", "termination": "half a plane of Zn, with 2 Te at 1.49 Å beneath it as cut"}, "method": {"name": "r²SCAN+rVV10 on a slab, with HSE06 for the band edges that are marked so", "program": "dft", "known_error": "In our tests on ten faces, ionisation energies were on average 0.4 eV off in HSE06 and 0.8 in r²SCAN, and up to 1.1 and 1.7 too low (MgO), and seven faces' affinities 0.3 and 0.4 eV off on average, and up to 0.9 and 1.2; the surface energy is untested."}, "notes": ["The cut leaves half of one plane on each side, and a face that ends in a whole plane can have very different values.", "The cut breaks 10.5 Zn–Te (2.65 Å) bonds per nm², for the two new faces together.", "The slab is bare and stoichiometric. A learned potential (PET-OMat) chose its cut and starting positions, from which r²SCAN+rVV10 relaxed it, with its middle held. A reconstruction may have been missed.", "The remaining notes are on the crystal's structure and ground state.", "The gap in r²SCAN+rVV10 is typically 20 to 30% too narrow, by our tests.", "With spin–orbit coupling a gap in r²SCAN+rVV10 is usually too narrow, so it needn't be nearer the real one than the gap without."], "caution": "Some of these results are doubtful; see the notes after them.", "structure": {"cell": {"a": 6.179, "c": 12.318}, "sites": [["Mg", "2a", 0, 0, 0], ["Zn", "2b", 0, 0, 0.5], ["Zn", "4d", 0, 0.5, 0.25], ["Te", "8i", 0.2409, 0.2409, 0.3713]], "relaxed_in": "r²SCAN+rVV10", "starting_structure": "a calculated one from the Alexandria database", "slab": {"atoms": 32, "thickness_A": 24.6, "surface_cell": {"a": 6.18, "b": 6.18, "gamma": 90.0}}}, "values": {"surface_energy_J_per_m2": 0.52, "ionisation_energy_eV": 5.43, "electron_affinity_eV": 3.42, "ionisation_energy_hse06_eV": 5.67, "electron_affinity_hse06_eV": 3.21, "gap_at_face_eV": 2.01, "tensile_surface_stress_averaged_over_directions_N_per_m": -0.1, "outer_atoms_move_out_from_slab_middle_A": {"Zn": -1.37}}, "ground_state": {"method": "r²SCAN+rVV10", "program": "dft", "energy_above_hull_meV_per_atom": 14, "magnetic_order": "none"}, "notes_on_the_results": {"notes": ["Relaxing moves Zn atoms by up to 1.4 Å, so the values are of a face that has rearranged, and may no longer end as it was cut.", "The values leave out spin–orbit coupling, which takes the crystal's gap from 2.01 to 1.74 eV, and can move both band edges."]}, "run_times": {"this_property": ["The learned potential PET-OMat, first guess at the structure, which DFT may not use (8 atoms): 6 s on 4 vCPUs (AMD EPYC).", "The learned potential PET-OMat, screening and relaxations of candidate slabs, 3 runs (at most 128 atoms): from 25 s (1 face) to 4.4 min (13 faces) on 16 vCPUs, summing to 5.3 min.", "r²SCAN+rVV10 single point (40 atoms, 9 k-points, cell with vacuum): 4 s on one H100 GPU.", "r²SCAN+rVV10 single point, 9 runs: from 8 s (8 atoms, 4×4×4 k-mesh) to 81 s (40 atoms, 8 k-points, cell with vacuum) on 4 vCPUs, summing to 5.8 min.", "r²SCAN+rVV10 single point, 3 runs (cell with vacuum): from 24 s (32 atoms, 16 k-points) to 73 s (64 atoms, 8 k-points) on 16 vCPUs (AMD EPYC), summing to 2.1 min.", "r²SCAN+rVV10 relaxation in a fixed cell, 6 runs (cell with vacuum): from 14 s (32 atoms, 9 k-points, 2 steps) to 46 s (64 atoms, 3 k-points, 4 steps) on 16 vCPUs (AMD EPYC), summing to 2.8 min.", "r²SCAN+rVV10 single point with band energies, 3 runs (cell with vacuum): from 38 s (32 atoms, 16 k-points, bands at 16 k-points) to 3.7 min (64 atoms, 8 k-points, bands at 14 k-points) on 16 vCPUs (AMD EPYC), summing to 5.2 min.", "r²SCAN+rVV10 single point with band energies, 2 runs (8 atoms, bands at 1 k-point): 9 s (32 k-points) and 12 s (75 k-points) on 4 vCPUs.", "HSE06 single point with band energies (8 atoms, 75 k-points, bands at 4 k-points): 42 s on 16 vCPUs (Intel Xeon 6975P-C).", "HSE06 single point, 3 runs (cell with vacuum): from 4.4 min (24 atoms, 4 k-points) to 41 min (40 atoms, 2 k-points) on 16 vCPUs (AMD EPYC), summing to 51 min.", "Together these used 18 vCPU-hours and 4 s of an H100.", "These runs were for 3 cuts of its faces together."]}}